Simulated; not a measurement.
{"formula": "Ba2ZrSe2S2", "space_group": "I4/mmm", "property": "electric field gradients and quadrupole couplings", "method": {"name": "r²SCAN+rVV10", "program": "dft", "known_error": "In our tests on 74 crystals, 83 quadrupole couplings of various elements lay typically 10% from the measured ones, and within 25% four times in five, though small ones can be far off."}, "notes": ["The gradients are for atoms at rest. Vzz is the tensor's principal value of largest size. A coupling is the size of eQVzz/h, for the isotope's tabulated quadrupole moment Q (Stone, IAEA, INDC(NDS)-0833, 2021)."], "caution": "Some of these results are doubtful; see the notes after them.", "values": {"sites": {"Ba": {"Vzz_1e21_V_per_m2": -2.35, "asymmetry": 0.0, "isotope": "137Ba", "quadrupole_coupling_size_MHz": 13.4, "highest_NQR_line_MHz": 6.7}, "Zr": {"Vzz_1e21_V_per_m2": 2.29, "asymmetry": 0.0, "isotope": "91Zr", "quadrupole_coupling_size_MHz": 9.74, "highest_NQR_line_MHz": 2.92}, "Se": {"Vzz_1e21_V_per_m2": -0.042, "asymmetry": 0.0}, "S": {"Vzz_1e21_V_per_m2": -0.54, "asymmetry": 0.96, "Vzz_axis": "along c", "isotope": "33S", "quadrupole_coupling_size_MHz": 0.912, "highest_NQR_line_MHz": 0.522}}}, "structure": {"cell": {"a": 4.973, "c": 16.377}, "sites": [["Ba", "4e", 0, 0, 0.3614], ["Zr", "2a", 0, 0, 0], ["Se", "4e", 0, 0, 0.1654], ["S", "4c", 0, 0.5, 0]], "relaxed_in": "r²SCAN+rVV10", "starting_structure": "a calculated one, made by putting other elements into a structure from the Materials Project or the Crystallography Open Database and relaxing it with the learned potential PET-OMat"}, "ground_state": {"method": "r²SCAN+rVV10", "program": "dft", "energy_above_hull_meV_per_atom": 0, "magnetic_order": "none"}, "notes_on_the_results": {"notes": ["By Löwdin's projections, S's p orbital along the axis of Vzz holds 1.61 electrons, and the two across it 1.57 each on average. These counts move charge from anions to cations, so they compare only between sites with like neighbours, and to about 0.03 electron. In our tests an imbalance of under 0.2 electron followed the gradient poorly.", "Where the asymmetry is near 1, Vzz's sign and axis say little.", "The remaining notes are on the crystal's structure and ground state.", "At its size, the gap in r²SCAN+rVV10 is typically 20 to 40% too narrow, by our tests, and can be under half the real one."]}, "run_times": {"this_property": ["r²SCAN+rVV10 single point with electric field gradients (7 atoms, 243 k-points): 13 s on 4 vCPUs (AMD EPYC).", "r²SCAN+rVV10 single point (7 atoms, 243 k-points): 16 s on 4 vCPUs (AMD EPYC).", "Together these used 1.9 vCPU-minutes."]}}